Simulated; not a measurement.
{"material": "amorphous SiO₂/largely crystalline HfO₂ with an oxide layer of 50% Nd and 50% U, at 3.6×10¹⁴ cations/cm²", "family": "thinner and thicker dipole layers between amorphous silica and largely crystalline hafnia", "design": {"dopant": "U", "codopant": "Nd", "share": 50, "cations": 4}, "added_cations_1e14_per_cm2": {"Nd": 1.81, "U": 1.81}, "method": "Learned potentials made this structure. NEP89 quenched the two films, and PET-MAD relaxed them, and then, with every mass set to 25 u, melted the middle of the stack at 5000 K, held it at 3200 K for 4.5 ps, cooled it to 1400 K in 9 ps and then to 100 K, and relaxed it. r²SCAN in our DFT code at 500 eV (PAW, Γ point, dipole correction) then relaxed it for up to 12 steps, towards 0.12 eV/Å. Atoms tagged 0 stayed where the potentials put them, and those tagged 2 moved as one body. The undoped stacks' and crystalline oxides' values were calculated beforehand in our DFT code, with the same PAW files. A threshold shift is the vacuum step of a blank, which is the same stack with a layer of HfO₂, less this stack's. The learned potential is poor for open 4f shells, so it melted La in place of Nd, and only the DFT relaxation tells the two apart. There Nd is trivalent, with its 4f electrons held in the core, so their levels are left out of the gap. The blank's layer has as many cations as this one. What HSE06 adds to the blank is taken from a blank with eight. No cell was tested for whether bonds still join the silica to the hafnia.", "check_against_measurements": "At this dose the method failed its check. With La, Al and Y, mean shifts from the blank were 0.165 V off, where predicting no shift gives 0.166, though the three came out in the measured order. From the stack with no layer, which wasn't the check's zero, they were 0.05 V off. The measured values were interpolated or scaled from other doses, and the other elements and quantities are unchecked at this one. No measured shift was compared for Nd. No measured shift was compared for U.", "limits": "There is no silicon channel, gate metal or fixed charge, and the layer was put at the interface by hand. The potentials have no explicit long-range electrostatics. PET-MAD's energies favour large dipoles more than r²SCAN's do, so it probably exaggerates differences between layers. The slab's free faces can set its gap. The melt's height is fixed by an assumed volume for each oxide, which the added thickness mostly repeats.", "note": "This is one small glass. Its step scatters from glass to glass by 0.6 to 1.2 V, depending on the layer, so only the mean of many is a prediction. A state's shares are as our DFT code divides it among the atoms, and another division would give other shares.", "caution": "Some of these results are doubtful; see the notes after them.", "zero_of_the_shifts": "The blank only adds HfO₂ to HfO₂, which should shift nothing, yet its vacuum step lies 0.21 ± 0.05 V from that of the stack with no layer, for an unknown cause. So the zero of these shifts is unsure by about that much, and those from the blank were mostly more negative than the measured ones.", "threshold_shift_of_all_cells_V": {"mean": -0.228, "standard_error": 0.063, "cells": 125, "mean_from_the_stack_with_no_layer": -0.016}, "r2SCAN": {"vacuum_step_hafnia_less_silica_eV": -1.149, "slab_gap_eV": 1.488, "highest_filled_state_shares": {"Si": 0.0, "O": 0.95, "Hf": 0.05, "U": 0.0, "Nd": 0.0}, "lowest_empty_state_shares": {"Si": 0.0, "O": 0.1, "Hf": 0.0, "U": 0.9, "Nd": 0.0}, "threshold_shift_V": -0.252, "largest_force_left_eV_per_angstrom": 0.856, "dopants": {"Nd": {"effective_coordination_number": 4.53, "oxygen_bond_angstrom": 2.337, "share_of_its_oxygens_on_Si": 0.36, "share_of_its_oxygens_on_Hf": 0.73}, "U": {"effective_coordination_number": 2.88, "oxygen_bond_angstrom": 1.882, "share_of_its_oxygens_on_Si": 0.17, "share_of_its_oxygens_on_Hf": 0.5}}, "Si_O_Si_bridges": 40, "oxygens_on_one_Si": 16, "O_O_bonds": 0}, "structure_from_the_learned_potentials": {"cell_angstrom": [10.5, 10.5, 28.0], "elements": "Si O O Si Si Si Si O O Si Si O Si O O O O O O Si O O Si O O O O Si O Si O Si O O O O O O Si O O O Si O Si O Si Si O Si O Si Si O O Si O O O O O O O Si O Si O O O O O O O O O Hf Hf Hf O O O Hf O Hf O Hf O Hf Hf Hf O O O Hf O O Hf Hf O O Hf Hf O O O Hf O O Hf O O Hf O O O O O Hf Hf O O Hf O O Hf O O Hf Hf O O O O O O O O O O O Hf O O O O U O Nd O O Nd O O O U O O", "tags": "0001100000110101011101100110010111110111010011111000110111100100101010101212122222122221221121121121212111221112112121221122122221112112112111221111111111111", "positions_angstrom": [[0.76, 0.581, 5.748], [4.452, 4.374, 7.914], [8.65, 3.185, 6.637], [3.978, 3.312, 11.907], [9.892, 4.811, 10.365], [4.683, 7.5, 6.447], [5.706, 1.906, 5.84], [0.191, 9.733, 6.454], [2.17, 0.05, 5.095], [8.631, 1.666, 6.048], [8.06, 6.927, 10.428], [4.093, 7.821, 10.324], [9.533, 9.768, 7.597], [2.034, 3.658, 18.044], [4.379, 6.017, 5.834], [0.577, 5.932, 10.69], [1.183, 1.844, 6.673], [1.118, 0.84, 10.512], [8.48, 5.401, 10.937], [2.353, 5.251, 13.792], [5.341, 3.475, 5.576], [5.386, 10.054, 9.377], [6.651, 6.876, 15.304], [3.704, 10.429, 7.35], [3.813, 7.754, 7.803], [3.228, 10.049, 11.093], [9.434, 7.421, 9.673], [9.352, 4.511, 7.24], [2.787, 3.875, 5.937], [1.408, 8.776, 17.207], [4.206, 8.718, 5.457], [10.391, 3.497, 12.86], [10.107, 9.968, 9.072], [6.078, 5.529, 11.887], [1.035, 9.785, 13.752], [8.962, 3.896, 13.53], [7.197, 1.58, 5.297], [7.719, 7.848, 11.654], [3.287, 4.291, 9.024], [5.405, 6.133, 14.498], [8.646, 0.603, 7.29], [2.755, 5.78, 9.173], [1.56, 3.396, 6.884], [2.054, 3.38, 8.43], [3.09, 7.326, 9.142], [0.299, 2.064, 13.454], [0.428, 7.51, 10.24], [2.694, 1.028, 10.646], [1.6, 7.945, 9.205], [7.62, 7.162, 7.596], [9.89, 1.242, 5.054], [4.726, 0.668, 8.38], [4.668, 9.308, 10.671], [3.916, 3.966, 10.447], [8.622, 8.436, 7.593], [10.407, 10.245, 10.64], [7.079, 6.865, 9.112], [3.675, 1.441, 9.399], [5.453, 9.426, 12.023], [9.582, 4.357, 8.837], [0.354, 4.46, 6.605], [0.465, 8.778, 11.273], [4.675, 0.869, 5.12], [4.265, 4.461, 6.289], [9.171, 0.208, 11.509], [3.661, 10.243, 5.725], [10.294, 3.518, 11.246], [8.454, 5.859, 7.012], [2.739, 1.304, 18.727], [5.608, 1.663, 7.457], [7.124, 8.368, 14.937], [6.298, 7.531, 6.709], [10.455, 5.061, 16.207], [6.65, 1.476, 22.943], [4.926, 10.221, 17.019], [5.212, 1.475, 21.418], [9.176, 6.912, 18.667], [10.468, 4.97, 21.413], [6.324, 10.224, 21.131], [9.095, 4.969, 22.882], [3.799, 6.73, 20.938], [10.462, 1.474, 21.414], [8.361, 8.656, 17.609], [5.21, 8.476, 21.423], [3.797, 10.228, 20.935], [7.798, 10.223, 22.515], [9.057, 3.215, 20.93], [5.379, 6.632, 18.608], [7.8, 6.723, 22.516], [7.801, 3.22, 22.513], [5.236, 1.541, 19.319], [3.539, 4.37, 13.086], [3.839, 8.48, 22.895], [0.217, 0.822, 14.937], [10.474, 5.359, 19.023], [9.05, 6.725, 20.931], [4.02, 10.177, 18.818], [7.314, 10.001, 16.206], [1.398, 8.475, 22.942], [7.818, 3.927, 17.23], [2.548, 6.725, 22.52], [3.943, 3.046, 18.679], [6.333, 3.223, 21.122], [10.228, 1.457, 19.157], [6.215, 0.651, 14.966], [1.11, 1.881, 17.662], [1.084, 3.222, 21.122], [6.656, 4.971, 22.943], [9.325, 10.133, 18.686], [2.03, 1.208, 15.989], [4.416, 8.554, 14.448], [2.549, 3.222, 22.517], [4.559, 2.702, 16.846], [3.38, 6.374, 17.596], [1.077, 6.724, 21.129], [5.155, 8.499, 19.311], [1.075, 10.226, 21.129], [8.908, 4.056, 15.656], [2.545, 10.226, 22.519], [9.091, 8.475, 22.886], [7.324, 6.293, 18.672], [4.434, 1.097, 15.684], [3.84, 1.475, 22.892], [3.806, 3.221, 20.934], [3.768, 6.911, 15.666], [6.325, 6.726, 21.132], [1.404, 4.972, 22.943], [10.462, 8.475, 21.415], [5.217, 4.972, 21.419], [0.364, 10.099, 17.191], [0.54, 7.402, 17.356], [10.182, 8.486, 19.424], [9.047, 10.225, 20.929], [6.748, 3.441, 14.692], [7.791, 0.667, 17.853], [6.651, 8.474, 22.946], [5.079, 4.714, 19.25], [0.954, 4.641, 13.337], [1.398, 1.478, 22.944], [8.881, 10.481, 15.059], [1.362, 5.498, 17.46], [3.488, 0.47, 13.969], [3.844, 4.974, 22.888], [9.091, 1.47, 22.888], [2.315, 8.487, 15.857], [2.853, 9.159, 13.574], [2.61, 6.861, 13.581], [7.557, 9.767, 12.813], [2.456, 9.074, 18.384], [10.084, 2.311, 16.256], [7.603, 2.752, 18.912], [5.7, 7.103, 16.664], [7.853, 5.831, 15.139], [2.922, 2.096, 11.834], [6.568, 4.51, 13.244], [5.469, 2.884, 12.318], [2.578, 5.245, 15.431]]}, "structure_after_r2SCAN": {"cell_angstrom": [10.5, 10.5, 28.0], "elements": "Si O O Si Si Si Si O O Si Si O Si O O O O O O Si O O Si O O O O Si O Si O Si O O O O O O Si O O O Si O Si O Si Si O Si O Si Si O O Si O O O O O O O Si O Si O O O O O O O O O Hf Hf Hf O O O Hf O Hf O Hf O Hf Hf Hf O O O Hf O O Hf Hf O O Hf Hf O O O Hf O O Hf O O Hf O O O O O Hf Hf O O Hf O O Hf O O Hf Hf O O O O O O O O O O O Hf O O O O U O Nd O O Nd O O O U O O", "tags": "0001100000110101011101100110010111110111010011111000110111100100101010101212122222122221221121121121212111221112112121221122122221112112112111221111111111111", "positions_angstrom": [[0.76, 0.581, 5.748], [4.452, 4.374, 7.914], [8.65, 3.185, 6.637], [3.999, 3.276, 11.91], [9.95, 4.811, 10.359], [4.683, 7.5, 6.447], [5.706, 1.906, 5.84], [0.191, 9.733, 6.454], [2.17, 0.05, 5.095], [8.631, 1.666, 6.048], [8.119, 6.884, 10.392], [4.221, 7.807, 10.313], [9.533, 9.768, 7.597], [2.665, 3.472, 18.047], [4.379, 6.017, 5.834], [0.625, 5.935, 10.709], [1.183, 1.844, 6.673], [1.182, 0.773, 10.542], [8.535, 5.375, 10.941], [2.466, 5.306, 13.829], [5.341, 3.475, 5.576], [5.444, 10.062, 9.356], [7.05, 6.734, 15.302], [3.704, 10.429, 7.35], [3.813, 7.754, 7.803], [3.355, 10.01, 11.132], [9.492, 7.352, 9.612], [9.352, 4.511, 7.24], [2.787, 3.875, 5.937], [2.156, 8.687, 17.296], [4.206, 8.718, 5.457], [10.548, 3.547, 12.912], [10.109, 9.966, 9.074], [6.266, 5.436, 12.026], [1.818, 9.992, 13.612], [9.133, 3.692, 13.705], [7.197, 1.58, 5.297], [7.774, 7.81, 11.604], [3.293, 4.281, 9.031], [5.755, 5.97, 14.546], [8.646, 0.603, 7.29], [2.806, 5.781, 9.232], [1.56, 3.396, 6.884], [2.054, 3.38, 8.43], [3.154, 7.323, 9.176], [0.701, 2.186, 13.4], [0.456, 7.512, 10.262], [2.752, 0.961, 10.686], [1.682, 7.974, 9.305], [7.62, 7.162, 7.596], [9.89, 1.242, 5.054], [4.726, 0.668, 8.38], [4.78, 9.298, 10.654], [3.921, 3.906, 10.444], [8.622, 8.436, 7.593], [10.416, 10.244, 10.644], [7.1, 6.84, 9.11], [3.682, 1.408, 9.411], [5.564, 9.417, 12.027], [9.582, 4.357, 8.837], [0.354, 4.46, 6.605], [0.377, 8.767, 11.298], [4.675, 0.869, 5.12], [4.265, 4.461, 6.289], [9.196, 0.257, 11.515], [3.661, 10.243, 5.725], [10.379, 3.569, 11.304], [8.454, 5.859, 7.012], [3.434, 1.132, 18.723], [5.608, 1.663, 7.457], [7.686, 8.151, 14.874], [6.298, 7.531, 6.709], [10.482, 5.355, 16.764], [7.331, 1.298, 22.949], [5.73, 10.283, 16.977], [5.893, 1.297, 21.423], [9.858, 6.654, 18.528], [11.149, 4.793, 21.419], [7.006, 10.046, 21.136], [9.776, 4.792, 22.887], [4.48, 6.553, 20.944], [11.143, 1.297, 21.42], [9.145, 8.424, 17.514], [5.891, 8.299, 21.429], [4.478, 10.05, 20.941], [8.479, 10.046, 22.521], [9.738, 3.037, 20.936], [6.011, 6.476, 18.607], [8.481, 6.545, 22.522], [8.482, 3.042, 22.519], [5.969, 1.419, 19.319], [3.525, 4.327, 13.062], [4.52, 8.302, 22.901], [0.788, 0.934, 14.878], [11.215, 5.162, 19.188], [9.731, 6.547, 20.937], [4.844, 10.076, 18.764], [8.152, 9.738, 16.201], [2.079, 8.298, 22.948], [8.163, 3.502, 17.163], [3.229, 6.547, 22.526], [4.584, 2.918, 18.696], [7.014, 3.046, 21.128], [10.798, 1.302, 19.174], [7.176, 0.462, 14.892], [1.765, 1.66, 17.708], [1.765, 3.045, 21.128], [7.337, 4.793, 22.949], [10.017, 9.905, 18.75], [2.461, 1.1, 15.957], [5.013, 8.407, 14.445], [3.23, 3.045, 22.522], [5.182, 2.65, 16.892], [3.935, 6.109, 17.574], [1.758, 6.547, 21.135], [5.892, 8.355, 19.298], [1.756, 10.048, 21.135], [9.385, 4.01, 15.842], [3.226, 10.048, 22.525], [9.772, 8.297, 22.892], [7.954, 6.157, 18.549], [5.499, 1.185, 15.597], [4.522, 1.298, 22.898], [4.487, 3.044, 20.94], [4.154, 6.752, 15.678], [7.006, 6.548, 21.138], [2.085, 4.794, 22.948], [11.143, 8.298, 21.421], [5.898, 4.794, 21.424], [1.111, 9.972, 17.417], [1.384, 7.276, 17.446], [10.806, 8.229, 19.427], [9.728, 10.048, 20.934], [6.608, 3.088, 14.658], [8.467, 0.395, 17.88], [7.332, 8.296, 22.951], [5.723, 4.579, 19.27], [0.978, 4.807, 13.459], [2.079, 1.3, 22.95], [9.722, 10.228, 15.131], [1.939, 5.297, 17.554], [4.346, 0.502, 14.139], [4.525, 4.796, 22.893], [9.772, 1.292, 22.894], [2.938, 8.489, 15.846], [3.532, 9.23, 13.669], [2.964, 6.854, 13.668], [7.738, 9.652, 12.82], [3.322, 8.915, 18.358], [10.703, 2.392, 16.278], [8.31, 2.416, 18.993], [6.148, 7.046, 16.651], [8.117, 5.553, 15.153], [3.028, 1.999, 11.885], [6.755, 4.304, 13.283], [5.518, 2.889, 12.279], [2.719, 5.205, 15.468]]}, "notes_on_the_results": {"known_limit": "Where our DFT code holds a lanthanide's 4f shell in the core, it uses pslibrary's PAW files with an added f projector. That projector was set by agreement with VASP, so a repeat in VASP isn't wholly independent. "}, "run_times": ["melt and quench of 2 cells with the learned potential PET-MAD, 64 runs (157 atoms): 1,991 to 5,179 s each on 4 vCPUs (AMD EPYC, Intel Xeon).", "r²SCAN relaxation in our DFT code, 126 runs (157 atoms): 367 to 2,082 s each on 16 vCPUs (AMD EPYC, Intel Xeon).", "HSE06 single point in our DFT code, 4 runs (157 atoms): 545 to 947 s each on 16 vCPUs (AMD EPYC)."]}